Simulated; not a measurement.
{"formula": "VI2", "space_group": "P-3m1", "property": "surface energy and band edges", "of": {"face": "(1 0 -1 3)", "termination": "I, with I at 1.90 Å, V at 2.00 Å and I at 3.81 Å beneath it as cut"}, "method": {"name": "r²SCAN+U+rVV10 (U = 1 eV on V) on a slab, with HSE06 for the band edges that are marked so", "program": "dft", "known_error": "Magnets with a gap are untested, and on ten faces of other crystals ionisation energies were on average 0.8 eV too low in r²SCAN and 0.4 eV off in HSE06, and up to 1.7 and 1.1 too low. No slab in those tests had a U."}, "notes": ["The slab was started in the crystal's magnetic order, and no other was tried at the face.", "The band edges are the crystal's own, and leave out the face's states in the gap.", "Layers, chains or molecules can stay where the learned potential left them, with forces under the limit, so the outer atoms' moves are unsure.", "The moments are sizes, for each element's outermost atoms, however deep those lie. Each is within a sphere whose radius is about 0.4 of its atom's shortest bond, so a change in that bond at the face changes the value by that alone.", "The cut isn't flat, but goes round some atoms.", "The cut breaks 3.9 V–I (2.86 Å) bonds per nm², for the two new faces together.", "With a U, the d or f electrons at a face may have several states, and no other was sought.", "The slab is bare and stoichiometric. A learned potential (PET-OMat) chose its cut and starting positions, from which r²SCAN+U+rVV10 relaxed it, with its middle held. A reconstruction may have been missed.", "The values leave out spin–orbit coupling.", "The remaining notes are on the crystal's structure and ground state.", "In our tests on five chlorides and bromides, the gap in r²SCAN with a U was up to 1.5 eV too narrow.", "r²SCAN+U+rVV10 can choose the wrong magnetic order, or give one to a crystal that really has none."], "caution": "Some of these results are doubtful; see the notes after them.", "values": {"surface_energy_J_per_m2": 0.33, "ionisation_energy_eV": 6.25, "electron_affinity_eV": 3.45, "ionisation_energy_hse06_eV": 6.7, "electron_affinity_hse06_eV": 2.99, "gap_at_face_eV": 2.37, "filled_surface_states_above_valence_top_eV": 0.21, "empty_surface_states_below_conduction_bottom_eV": 0.22, "tensile_surface_stress_averaged_over_directions_N_per_m": 0.1, "outer_atoms_move_out_from_slab_middle_A": {"I": -0.25}, "moment_within_spheres_of_topmost_atoms_μB": {"V": 2.67}, "their_moment_within_spheres_in_the_crystal_μB": {"V": 2.69}}, "structure": {"cell": {"a": 4.085, "c": 6.762}, "sites": [["V", "1a", 0, 0, 0], ["I", "2d", "1/3", "2/3", 0.2397]], "relaxed_in": "r²SCAN+U+rVV10 (U = 1 eV on V)", "starting_structure": "a calculated one from the Materials Project", "slab": {"atoms": 108, "thickness_A": 17.1, "surface_cell": {"a": 12.74, "b": 16.31, "gamma": 81.2}}}, "ground_state": {"method": "r²SCAN+U+rVV10", "program": "dft", "energy_above_hull_meV_per_atom": 0, "magnetic_order": "antiferromagnetic", "kind_of_order_is_decided_in_this_method": false}, "notes_on_the_results": {"notes": ["Another cut of this face, which the learned potential puts about as low or lower, wasn't calculated to the end or failed a check.", "The remaining notes are on the crystal's structure and ground state.", "In its magnetic order, a distortion strains the crystal by up to 0.5% and shifts atoms by up to 0.02 Å, which is averaged out in the structure that is given."]}, "run_times": {"this_property": ["The learned potential PET-OMat, first guess at the structure, which DFT may not use (12 atoms): 13 s on 4 vCPUs (AMD EPYC).", "The learned potential PET-OMat, screening and relaxations of candidate slabs, 3 runs (at most 96 atoms): from 62 s (1 face) to 2.9 min (12 faces) on 16 vCPUs, summing to 5.7 min.", "r²SCAN+U+rVV10 relaxation in a fixed cell, 7 runs (spin-polarised, cell with vacuum): from 30 s (24 atoms, 8 k-points, 5 steps) to 5.8 min (72 atoms, 2 k-points, 10 steps) on 16 vCPUs (AMD EPYC), summing to 20 min.", "r²SCAN+U+rVV10 relaxation in a fixed cell (108 atoms, 4 k-points, spin-polarised, cell with vacuum, 7 steps): 8.9 min on 32 vCPUs (AMD EPYC).", "r²SCAN+U+rVV10 single point, 15 runs (spin-polarised): from 10 s (12 atoms, 40 k-points) to 11 min (108 atoms, 6 k-points, cell with vacuum) on 16 vCPUs (AMD EPYC), summing to 37 min.", "r²SCAN+U+rVV10 single point (24 atoms, 3 k-points, spin-polarised, cell with vacuum): 36 s on 4 vCPUs (AMD EPYC).", "r²SCAN+U+rVV10 single point with band energies, 4 runs (spin-polarised, cell with vacuum): from 80 s (36 atoms, 10 k-points, bands at 21 k-points) to 19 min (108 atoms, 6 k-points, bands at 14 k-points) on 16 vCPUs (AMD EPYC), summing to 50 min.", "r²SCAN+U+rVV10 single point with band energies (12 atoms, 30 k-points, bands at 1 k-point, spin-polarised): 23 s on 4 vCPUs (AMD EPYC).", "HSE06 single point with band energies (12 atoms, 30 k-points, bands at 8 k-points, spin-polarised): 2.8 min on 16 vCPUs (AMD EPYC).", "HSE06 single point, 3 runs (spin-polarised, cell with vacuum): from 99 s (24 atoms, 3 k-points) to 6.8 min (72 atoms, 1 k-point) on 16 vCPUs (AMD EPYC), summing to 13 min.", "HSE06 single point (72 atoms, 2 k-points, spin-polarised, cell with vacuum): 17 min on 32 vCPUs (Intel Xeon).", "Together these used 48 vCPU-hours.", "These runs were for 4 cuts of its faces together."]}}